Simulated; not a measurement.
{"formula": "Ca2TiO4", "space_group": "Fddd", "property": "elastic stiffness", "method": {"name": "r²SCAN, from the stresses under strains of about 1% with the atoms relaxed, at 0 K", "program": "dft", "known_error": "In our tests of r²SCAN on semiconductors and insulators without moments, the bulk modulus was typically 6% from the measured one (167 crystals), and the shear modulus 4%, mostly too high (57)."}, "notes": ["The constants are the independent ones, in Voigt's notation, with x along a and y in the plane of a and b.", "The first three moduli are a polycrystal's, as Hill's means of Reuss's and Voigt's bounds, and they give the sound speeds and the Debye temperature. The hydrostatic bulk modulus is a single crystal's, in the limit of zero pressure. The minimum conductivity is Cahill's estimate of what vibrations alone would carry in the same solid fully disordered, at high temperature, and isn't the crystal's.", "An elastically stable crystal can still have unstable vibrations.", "The remaining notes are on the crystal's structure and ground state.", "In a wide-gap oxide of Ti, V, Nb, Ta, Mo or W, the gap in r²SCAN is typically 0 to 15% below the measured edge of absorption, by our tests."], "caution": "Some of these results are doubtful; see the notes after them.", "values": {"bulk_modulus_GPa": 95.8, "shear_modulus_GPa": 39.1, "young_modulus_GPa": 103, "poisson_ratio": 0.32, "elastically_stable": true, "elastic_constants_GPa": {"C11": 158, "C12": 46.1, "C13": 65.9, "C22": 178, "C23": 42.9, "C33": 227, "C44": 14.3, "C55": 41.4, "C66": 36.0}, "density_g_per_cm3": 3.18, "hydrostatic_bulk_modulus_GPa": 94.7, "bulk_modulus_bounds_GPa": [94.7, 97.0], "shear_modulus_bounds_GPa": [32.8, 45.5], "universal_anisotropy_index": 2.0, "bulk_over_shear_modulus": 2.45, "young_moduli_along_x_y_z_GPa": [132, 161, 196], "linear_compressibilities_along_x_y_z_per_TPa": [4.14, 3.97, 2.45], "longitudinal_sound_speed_km_per_s": 6.83, "transverse_sound_speed_km_per_s": 3.51, "mean_sound_speed_km_per_s": 3.93, "debye_temperature_K": 482, "minimum_lattice_thermal_conductivity_W_per_m_K": 1.3}, "structure": {"origin_choice": 2, "cell": {"a": 6.374, "b": 10.242, "c": 12.304}, "sites": [["Ca", "16f", 0.125, 0.4365, 0.125], ["Ti", "8a", 0.125, 0.125, 0.125], ["O", "32h", 0.0361, 0.2596, 0.4498]], "relaxed_in": "r²SCAN", "starting_structure": "a calculated one from the Alexandria database"}, "ground_state": {"method": "r²SCAN", "program": "dft", "energy_above_hull_meV_per_atom": 47, "magnetic_order": "none"}, "notes_on_the_results": {"notes": ["The crystal is so anisotropic that its polycrystal's shear modulus, and what follows from that, is only a rough guide.", "The remaining notes are on the crystal's structure and ground state.", "The crystal lies 47 meV per atom above another structure of this formula, one built by analogy with a form of Ca₂GeO₄, in space group Pnma."]}, "run_times": {"this_property": ["r²SCAN relaxation in a fixed cell for the elastic constants, 7 runs (14 atoms, 96 k-points): from 7 s (2 steps) to 12 s (5 steps) on 16 vCPUs (AMD EPYC), summing to 76 s."]}}